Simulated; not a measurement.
{"formula": "La2MgAu3Sn4", "space_group": "P-4m2", "property": "plasma frequency and Fermi velocity", "method": {"name": "r²SCAN", "program": "The DFT code and BoltzTraP2 26.3.1", "known_error": "In our tests on 28 metals, its plasma frequencies missed the measured ones by 13% in the median and were mostly too high, most of all in the magnets Fe and FeSn, at 1.7 and 2.6 times the measured."}, "notes": ["BoltzTraP2 interpolated the bands from 1350 irreducible k-points. The sums over the Fermi surface are at 300 K, without spin–orbit coupling. The plasma frequency is Drude's, unscreened. All electrons are taken to have one mean free path λ, which isn't calculated. Correlations that make electrons heavier are left out.", "The remaining notes are on the crystal's structure and ground state.", "r²SCAN puts grey tin, the reference for Sn, about 0.1 eV per atom too far below white tin, the metal (against the real difference in Mehl et al., arXiv:2010.07168). So a metal's formation energy can be about 0.1 eV too high for each Sn atom, as our fit to measured intermetallics also finds, with a wide scatter. That changes its energy above the hull only where elemental Sn is a competing phase."], "values": {"plasma_frequency_eV": 3.71, "rms_fermi_velocity_1e5_m_per_s": 6.58, "resistivity_times_mean_free_path_1e-16_ohm_m2": 26.0, "lowest_plasma_frequency_eV": 1.73, "highest_plasma_frequency_eV": 4.38, "resistivity_times_mean_free_path_along_best_axis_1e-16_ohm_m2": 19.1, "resistivity_times_mean_free_path_along_worst_axis_1e-16_ohm_m2": 93.5}, "structure": {"cell": {"a": 4.553, "c": 11.907}, "sites": [["La", "2g", 0, 0.5, 0.2495], ["Mg", "1a", 0, 0, 0], ["Au", "1b", 0.5, 0.5, 0], ["Au", "2g", 0, 0.5, 0.6381], ["Sn", "1c", 0.5, 0.5, 0.5], ["Sn", "1d", 0, 0, 0.5], ["Sn", "2g", 0, 0.5, 0.8606]], "relaxed_in": "r²SCAN", "starting_structure": "a calculated one from the Alexandria database"}, "ground_state": {"method": "r²SCAN", "program": "dft", "energy_above_hull_meV_per_atom": 55, "magnetic_order": "none"}, "notes_on_the_results": {"notes": ["The plasma frequency is 4.38 eV in the ab plane and 1.73 along c, with a root mean square of 3.71. On their own k-mesh, these sums have 0.30 states per eV and atom at the Fermi level.", "The resistivity times λ is 19.1 × 10⁻¹⁶ Ω m² in the ab plane and 93.5 along c, with a harmonic mean of 26.0."]}, "run_times": {"this_property": ["r²SCAN single point with band energies (10 atoms, 196 k-points, bands at 40 k-points): 29 s on 4 vCPUs (AMD EPYC).", "r²SCAN single point with band energies, 8 runs (10 atoms, 196 k-points): from 13 s (bands at 93 k-points) to 60 s (bands at 1,350 k-points) on 16 vCPUs, summing to 4.8 min.", "BoltzTraP2, band interpolation and Boltzmann transport, 5 runs (10 atoms): from 4 s (4 bands, 40 irreducible k-points) to 14 s (6 bands, 1,350 irreducible k-points) on 4 vCPUs (Intel Xeon), summing to 33 s.", "Together these used 81 vCPU-minutes."]}}